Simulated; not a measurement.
{"formula": "C9H7N7", "space_group": "Pc", "property": "relaxed structure and formation energy", "method": {"name": "r²SCAN+rVV10", "program": "dft", "known_error": "On molecular and organic crystals with hydrogen in our tests, none with a Hubbard U, it put 14 formation energies 0.1 eV per atom below their measured enthalpies, and made volumes 5% too small, on average. Its competing phases and elements may have used any of our builds. Put on one zero, their energies agreed within 0.13 meV per atom in nine of ten, but about one magnetic run in fifty ended in another state."}, "notes": ["The hull is built from a list of measured and predicted phases of these elements, in the same method. Most of those were relaxed by a learned potential and then loosely by DFT, which in a few left the potential's cell as it was.", "The formation energy leaves out zero-point energy, which matters with so much hydrogen, and in our tests those of compounds rich in N–H bonds lay 0.06 to 0.19 eV per atom below their measured enthalpies.", "The cohesive energy is relative to free atoms, and not to free molecules.", "An organic compound can lie far above the hull and still keep, since its bonds change only over high barriers.", "The groups are judged by their atoms' distances, and leave out bonds to metals.", "A label such as C1 counts that element's sites, in the structure's order.", "The formation energy is relative to graphite, H₂ molecules and N₂ molecules.", "Our list of phases has no other structure of this formula, so none was compared.", "In a crystal of molecules, the gap in r²SCAN+rVV10 was typically 35 to 45% narrower than by G₀W₀ in our tests."], "values": {"formation_energy_eV_per_atom": 0.099, "energy_above_hull_meV_per_atom": 274, "cohesive_energy_eV_per_atom": 5.09, "band_gap_eV": 3.55, "gap_is_direct": false, "least_direct_gap_eV": 3.64, "density_g_per_cm3": 1.65, "volume_Å3_per_atom": 9.33, "magnetic_order": "none", "covalent_groups_of_non_metals_per_formula_unit": {"C9H7N7": 1}, "dimensions_of_bonding": 0, "is_polar": true, "nearest_neighbours_Å": {"H–N": 1.04, "C–H": 1.08, "N–N": 1.29, "C–N": 1.3, "C–C": 1.38}, "neighbours": {"C1": "2 N at 1.33 and 1.34 Å and 1 C at 1.45 Å", "C2": "3 C (2 at 1.40 and 1 at 1.45 Å)", "C3, C4, C5 and C6": "1 H at 1.08 Å and 2 C at 1.38 to 1.40 Å (C–C–C 119 to 121°)", "C7": "2 C at 1.39 Å and 1 N at 1.42 Å", "C8 and C9": "1 H at 1.08 Å and 2 N at 1.30 to 1.37 Å (N–C–N 110 to 111°)", "H1, H2, H3, H4, H5 and H6": "1 C at 1.08 Å", "H7": "1 N at 1.04 Å, facing 1 N at 1.76 Å (N–H···N 171°)", "N1, N3 and N4": "1 C at 1.30 to 1.33 Å and 1 N at 1.35 to 1.38 Å (C–N–N 106 to 108°)", "N2": "3 C (1 at 1.36, 1 at 1.37 and 1 at 1.42 Å)", "N5 and N7": "2 N at 1.29 to 1.35 Å (107 to 111° apart)", "N6": "1 H at 1.04 Å, 1 N at 1.34 Å and 1 C at 1.34 Å (N–N–C 109°)"}, "lowest_mixture_of_other_formulas": [{"formula": "C3H6N6", "space_group": "P2_1/c", "share_of_atoms": 0.761, "formation_energy_eV_per_atom": -0.23}, {"formula": "C", "share_of_atoms": 0.239}], "energy_above_that_mixture_meV_per_atom": 274}, "measured": ["Measured at 153 K: a = 3.741 Å, b = 7.868 Å, c = 15.409 Å and β = 91.54° (Lysenko, Acta Crystallographica C, 2012; COD 2018627). The relaxed volume is 5.3% smaller. In the measured cell, the relaxed fractional coordinates put every atom but H within 0.10 Å of its measured place, and every H within 0.27 Å. A measured place of H is often rough, above all where it was found with X-rays, which hardly see H and put it too near the atom that it is bonded to.", "Measured: volume 9.86 Å³/atom (153 K, diffraction)."], "structure": {"cell": {"a": 3.6, "b": 7.729, "c": 15.44, "beta": 92.56}, "sites": [["C", "2a", 0, 0.0001, 0], ["C", "2a", 0.1065, 0.1382, 0.9424], ["C", "2a", 0.1165, 0.3096, 0.9713], ["C", "2a", 0.209, 0.0995, 0.8584], ["C", "2a", 0.2331, 0.4396, 0.9174], ["C", "2a", 0.3277, 0.2288, 0.804], ["C", "2a", 0.34, 0.3983, 0.8342], ["C", "2a", 0.4691, 0.4556, 0.193], ["C", "2a", 0.6233, 0.314, 0.3101], ["H", "2a", 0.0334, 0.3429, 0.0358], ["H", "2a", 0.1946, 0.0321, 0.3347], ["H", "2a", 0.2372, 0.4277, 0.4399], ["H", "2a", 0.4188, 0.1961, 0.7401], ["H", "2a", 0.3595, 0.4453, 0.6496], ["H", "2a", 0.6706, 0.282, 0.3777], ["H", "2a", 0.7488, 0.1333, 0.1057], ["N", "2a", 0.0543, 0.1682, 0.4886], ["N", "2a", 0.4682, 0.4661, 0.2812], ["N", "2a", 0.6139, 0.3074, 0.1706], ["N", "2a", 0.7142, 0.2177, 0.2451], ["N", "2a", 0.7954, 0.1353, 0.6123], ["N", "2a", 0.8416, 0.0206, 0.0765], ["N", "2a", 0.9245, 0.2472, 0.5591]], "relaxed_in": "r²SCAN+rVV10", "before_relaxation": {"source": "a measured one from the Crystallography Open Database", "space_group": "Pc", "cell": {"a": 3.741, "b": 7.868, "c": 15.409, "beta": 91.54}, "sites": [["C", "2a", 0, 0.0032, 0], ["C", "2a", 0.1085, 0.1405, 0.9424], ["C", "2a", 0.1157, 0.3083, 0.9709], ["C", "2a", 0.2132, 0.1047, 0.8585], ["C", "2a", 0.2305, 0.4361, 0.9176], ["C", "2a", 0.3277, 0.2322, 0.8048], ["C", "2a", 0.34, 0.396, 0.8354], ["C", "2a", 0.4853, 0.4616, 0.1943], ["C", "2a", 0.6054, 0.3181, 0.3086], ["H", "2a", 0.0405, 0.3348, 0.0277], ["H", "2a", 0.2056, 0.0092, 0.338], ["H", "2a", 0.2344, 0.4494, 0.4372], ["H", "2a", 0.3974, 0.2072, 0.7474], ["H", "2a", 0.4107, 0.4497, 0.6562], ["H", "2a", 0.6333, 0.2861, 0.3679], ["H", "2a", 0.808, 0.1172, 0.1033], ["N", "2a", 0.0373, 0.1614, 0.4846], ["N", "2a", 0.4646, 0.4689, 0.2808], ["N", "2a", 0.621, 0.3171, 0.1688], ["N", "2a", 0.6966, 0.2236, 0.2435], ["N", "2a", 0.7994, 0.1347, 0.6113], ["N", "2a", 0.8569, 0.0201, 0.0778], ["N", "2a", 0.9125, 0.2436, 0.5556]]}}, "notes_on_the_results": {"notes": ["DFT reaches this structure both by itself and after a learned potential has taken the relaxation's first steps. No distortion of lower symmetry was looked for, except any that an order of spins or orbitals brings, so the crystal may be unstable against one.", "Its volume ends 5% smaller than in the measured structure from which it began. The calculation leaves out thermal and zero-point expansion.", "The strongest bonds, judged by their lengths, form separate C₉H₇N₇ groups, and the shortest contact between those is H–N at 1.76 Å. Between atoms other than H it is N–N at 2.79 Å.", "No moments survive from a start with parallel spins.", "The band gap is indirect, from the zone-boundary point k = (0, 0.5, 0) to the zone-boundary point k = (0.5, 0, 0). The least direct gap lies at the zone-boundary point k = (0.5, 0, 0). Here k is in the reciprocal axes of the conventional cell."]}, "run_times": {"relaxation_and_ground_state": ["The learned potential PET-MAD, first guess at the structure, which DFT may not use (46 atoms): 24 s on 4 vCPUs (AMD EPYC).", "r²SCAN+rVV10 single point, 2 runs (46 atoms, 20 k-points, spin-polarised): 22 to 23 s each on 16 vCPUs (Intel Xeon).", "r²SCAN+rVV10 relaxation, 4 runs (46 atoms): from 7 s (24 k-points, 2 steps) to 36 s (20 k-points, 11 steps) on 16 vCPUs (Intel Xeon), summing to 1.7 min.", "r²SCAN+rVV10 single point with band energies, 2 runs (46 atoms, 24 k-points): 25 s (bands at 44 k-points) and 32 s (bands at 81 k-points) on 16 vCPUs (Intel Xeon).", "Together these used 55 vCPU-minutes."]}}